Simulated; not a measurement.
{"formula": "BaLa2S4", "space_group": "I-42d", "property": "electronic permittivity and Born charges", "method": {"name": "HSE06 perturbation theory, with the ions held, on the structure from r²SCAN+rVV10", "program": "dft", "known_error": "In our tests of HSE06 on 19 crystals without moments, the electronic permittivity was typically 2% from the measured one, and at worst 35% too low."}, "notes": ["Those differ slightly, which adds to the error of any difference between the runs, and can by itself fail a check.", "The indices and the reflectance, at normal incidence, hold well below the gap and above the vibrations, and the polarisability is by Clausius and Mossotti's relation. A single permittivity is a mean over directions, and the single index and the reflectance follow from the mean electronic permittivity. The principal indices are listed lowest first, and the birefringence is their spread.", "Tensors have x along a and y in the plane of a and b, and a Born tensor is that of the atom at its site's listed position, with a row for each direction of the field.", "The structure's stability wasn't tested in HSE06.", "The remaining notes are on the crystal's structure and ground state.", "The gap in r²SCAN+rVV10 is typically 20 to 30% too narrow, by our tests."], "caution": "Some of these results are doubtful; see the notes after them.", "structure": {"cell": {"a": 8.939, "c": 8.878}, "sites": [["Ba", "4a", 0, 0, 0], ["La", "8d", 0.3734, 0.25, 0.125], ["S", "16e", 0.0774, 0.1692, 0.3119]], "relaxed_in": "r²SCAN+rVV10", "starting_structure": "a calculated one from the Materials Project"}, "values": {"electronic_permittivity": 6.26, "refractive_index": 2.5, "principal_refractive_indices": [2.485, 2.511, 2.511], "birefringence": 0.026, "reflectance_below_the_gap": 0.184, "electronic_polarisability_Å3_per_formula_unit": 27.0, "electronic_permittivity_tensor": [[6.31, 0, 0], [0, 6.31, 0], [0, 0, 6.18]], "born_charges_e": [{"site": "Ba", "mean": 2.69, "tensor": [[2.58, 0.06, 0], [-0.06, 2.58, 0], [0, 0, 2.9]]}, {"site": "La", "mean": 4.06, "tensor": [[3.85, 0, 0], [0, 4.27, -0.41], [0, -0.46, 4.07]]}, {"site": "S", "mean": -2.7, "tensor": [[-2.92, 0.17, 0.22], [0.14, -2.43, -0.18], [0.26, -0.12, -2.76]]}]}, "ground_state": {"method": "r²SCAN+rVV10", "program": "dft", "energy_above_hull_meV_per_atom": 0, "magnetic_order": "none"}, "notes_on_the_results": {"notes": ["The field's k-mesh was a little too coarse. So HSE06's response is corrected by two thirds of the change that r²SCAN shows from that mesh to a converged one, since HSE06's electronic permittivity changed by about that share in our tests. Uncorrected, the mean electronic permittivity is 6.14."]}, "run_times": {"this_property": ["HSE06 single point (14 atoms, 16 k-points): 29 s on 16 vCPUs (Intel Xeon).", "HSE06 DFPT permittivity and Born charges with their ground state (14 atoms, 16 k-points): 3.8 min on 32 vCPUs (Intel Xeon).", "r²SCAN DFPT permittivity and Born charges with their ground state (14 atoms, 16 k-points): 2.9 min on 4 vCPUs (Intel Xeon).", "r²SCAN DFPT permittivity and Born charges with their ground state (14 atoms, 45 k-points, further k-points of its own for the field's response): 20 s on 16 vCPUs (Intel Xeon).", "Together these used 2.5 vCPU-hours."]}}